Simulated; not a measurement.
{"formula": "Cs4H2S", "space_group": "I-42d", "property": "refractive index and optical absorption", "method": {"name": "r²SCAN+rVV10 by independent particles, moved to HSE06's gap, without excitons, local fields, phonons or spin–orbit coupling", "program": "dft", "known_error": "In our tests on 54 crystals with direct gaps over 1.2 eV, it missed the refractive index measured below the gap by 3% on average, while Abbe numbers were about a quarter too high, and absorption near the edge was often only half the measured."}, "notes": ["The onsets share the error of HSE06's gap. In our tests on 150 semiconductors to which it gave 1 to 4 eV, HSE06 missed the measured gap by 0.3 eV on average, and was up to about 1 eV too narrow in ionic ones.", "Coordinates of k are in the reciprocal axes of the conventional cell.", "The remaining notes are on the crystal's structure and ground state.", "The gap in r²SCAN+rVV10 is typically 20 to 30% too narrow, by our tests."], "caution": "The crystal's structure or ground state is in some doubt; see the notes after the results.", "values": {"refractive_index_at_long_wavelengths": 1.83, "electronic_permittivity": 3.37, "refractive_index_at_589_nm": 1.91, "refractive_index_at_589_nm_by_polarisation": {"across c": 1.92, "along c": 1.87}, "birefringence_at_long_wavelengths": 0.039, "birefringence_at_589_nm": 0.053, "abbe_number": 15, "onset_of_direct_absorption_at_1_per_μm_eV": 3.82, "onset_above_band_gap_eV": 0.21, "onset_of_direct_absorption_at_10_per_μm_eV": 3.97, "direct_absorption_at_589_nm_per_μm": 0, "efficiency_of_an_ideal_solar_cell_0.5_μm_thick_by_direct_absorption_percent": 0.2}, "structure": {"cell": {"a": 9.99, "c": 9.739}, "sites": [["Cs", "16e", 0.0636, 0.1793, 0.3109], ["H", "8d", 0.3784, 0.25, 0.125], ["S", "4a", 0, 0, 0]], "relaxed_in": "r²SCAN+rVV10", "starting_structure": "a calculated one from the Alexandria database"}, "ground_state": {"method": "r²SCAN+rVV10", "program": "dft", "energy_above_hull_meV_per_atom": 26, "magnetic_order": "none"}, "notes_on_the_results": {"notes": ["Every transition is moved up by 0.62 eV, which makes the least direct gap 3.77 eV, as in HSE06. The band gap in HSE06 is 3.61 eV, and without phonons nothing is absorbed between the two.", "The transition across r²SCAN+rVV10's least direct gap, at a point near k = (0.03, 0, 0.65), is weak: its Kane energy 2|p|²/m is 0.05 eV, as a mean over polarisations (0.00 across c and 0.13 along c). The first transition at that point whose mean Kane energy is 1 eV or more lies 0.86 eV higher.", "Some polarisation reaches 1 per μm at 3.82 eV, and at 3.95 eV all of them do, a spread of 0.13 eV. By axis, it is first reached at 3.82 eV across c and 3.95 eV along c.", "Up to 11 eV, the mean ε₂, smoothed by 0.1 eV, has peaks of 4.0 at 4.7 eV and 3.2 at 5.9 eV.", "The remaining notes are on the crystal's structure and ground state.", "The crystal's relaxation moved far from the starting structure."]}, "run_times": {"this_property": ["HSE06 single point with band energies (14 atoms, 3×3×3 k-mesh, bands at 6 k-points): 20 s on 16 vCPUs (AMD EPYC).", "r²SCAN+rVV10 single point with independent-particle optics (14 atoms, 32 k-points, 127 bands, k·p interpolation between the k-points): 1.9 min on 4 vCPUs (Intel Xeon).", "r²SCAN+rVV10 single point with independent-particle optics (14 atoms, 32 k-points, 1 k-point for the optics, 34 empty bands): 26 s on 4 vCPUs (AMD EPYC).", "Together these used 14 vCPU-minutes."]}}